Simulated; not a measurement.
{"formula": "C12H13CuN3O8", "space_group": "P-1", "property": "relaxed structure and formation energy", "method": {"name": "r²SCAN+rVV10", "program": "dft", "known_error": "On molecular and organic crystals with hydrogen in our tests, none with a Hubbard U, it put 14 formation energies 0.1 eV per atom below their measured enthalpies, and made volumes 5% too small, on average. Its competing phases and elements may have used any of our builds. Put on one zero, their energies agreed within 0.13 meV per atom in nine of ten, but about one magnetic run in fifty ended in another state."}, "notes": ["The hull is built from a list of measured and predicted phases of these elements, in the same method. Most of those were relaxed by a learned potential and then loosely by DFT, which in a few left the potential's cell as it was.", "In our tests the cohesive energies of 22 transition metals missed by 0.4 eV per atom on average, and a compound carries its elements' errors in proportion.", "The formation energy leaves out zero-point energy, which matters with so much hydrogen, and in our tests those of compounds rich in N–H bonds lay 0.06 to 0.19 eV per atom below their measured enthalpies.", "The cohesive energy is relative to free atoms, and not to free molecules.", "An organic compound can lie far above the hull and still keep, since its bonds change only over high barriers.", "The groups are judged by their atoms' distances, and leave out bonds to metals.", "A label such as N1 counts that element's sites, in the structure's order.", "The formation energy is relative to N₂ molecules, H₂ molecules, fcc Cu, graphite and O₂ molecules.", "Our list of phases has no other structure of this formula, so none was compared.", "r²SCAN binds monovalent Cu in oxides too weakly against divalent Cu and the metal, by about 0.1 eV for each Cu atom in our test against measurement. So it makes Cu₂O unstable against CuO and Cu, though the real one is stable.", "Without a U, the gap in r²SCAN+rVV10 of a compound with moments on an open d shell can be several times too narrow.", "r²SCAN+rVV10 can choose the wrong magnetic order, or give one to a crystal that really has none."], "caution": "Some of these results are doubtful; see the notes after them.", "structure": {"cell": {"a": 6.885, "b": 8.917, "c": 12.181, "alpha": 98.3, "beta": 105.7, "gamma": 103.42}, "sites": [["N", "2i", 0.0625, 0.2123, 0.0301], ["N", "2i", 0.2032, 0.1463, 0.599], ["N", "2i", 0.324, 0.0592, 0.6454], ["H", "2i", 0.0533, 0.5901, 0.1046], ["H", "2i", 0.0695, 0.0533, 0.2581], ["H", "2i", 0.1084, 0.523, 0.4198], ["H", "2i", 0.1371, 0.5293, 0.7698], ["H", "2i", 0.2067, 0.4453, 0.327], ["H", "2i", 0.2756, 0.8386, 0.8401], ["H", "2i", 0.3096, 0.7513, 0.7094], ["H", "2i", 0.3797, 0.6937, 0.1127], ["H", "2i", 0.4257, 0.1807, 0.0105], ["H", "2i", 0.4705, 0.0739, 0.6364], ["H", "2i", 0.4549, 0.7561, 0.4939], ["H", "2i", 0.5094, 0.9165, 0.8055], ["H", "2i", 0.5012, 0.3541, 0.4128], ["Cu", "2i", 0.2013, 0.2991, 0.4992], ["C", "2i", 0.0304, 0.1097, 0.6318], ["C", "2i", 0.0418, 0.9976, 0.7005], ["C", "2i", 0.0929, 0.3866, 0.893], ["C", "2i", 0.1242, 0.8054, 0.411], ["C", "2i", 0.1772, 0.2886, 0.959], ["C", "2i", 0.2001, 0.4535, 0.8228], ["C", "2i", 0.2345, 0.9687, 0.7087], ["C", "2i", 0.3393, 0.8635, 0.7698], ["C", "2i", 0.366, 0.2584, 0.9584], ["C", "2i", 0.3896, 0.4242, 0.82], ["C", "2i", 0.4729, 0.3282, 0.8891], ["C", "2i", 0.5021, 0.4917, 0.7406], ["O", "2i", 0.0667, 0.7035, 0.4694], ["O", "2i", 0.1135, 0.7726, 0.9787], ["O", "2i", 0.1279, 0.4232, 0.3854], ["O", "2i", 0.1464, 0.1359, 0.0944], ["O", "2i", 0.2966, 0.8303, 0.3926], ["O", "2i", 0.3023, 0.4837, 0.2304], ["O", "2i", 0.3897, 0.5171, 0.6472], ["O", "2i", 0.4337, 0.2666, 0.4461]], "relaxed_in": "r²SCAN+rVV10", "before_relaxation": {"source": "a measured one from the Crystallography Open Database", "space_group": "P-1", "cell": {"a": 6.965, "b": 9.186, "c": 12.422, "alpha": 96.63, "beta": 105.12, "gamma": 103.98}, "sites": [["N", "2i", 0.0646, 0.2157, 0.0328], ["N", "2i", 0.2028, 0.1493, 0.5986], ["N", "2i", 0.325, 0.0666, 0.6467], ["H", "2i", 0.0324, 0.6022, 0.1064], ["H", "2i", 0.0558, 0.0468, 0.2693], ["H", "2i", 0.1372, 0.5188, 0.4232], ["H", "2i", 0.141, 0.5045, 0.7733], ["H", "2i", 0.2202, 0.4424, 0.3522], ["H", "2i", 0.2819, 0.8474, 0.8293], ["H", "2i", 0.3279, 0.7841, 0.7189], ["H", "2i", 0.4022, 0.6841, 0.109], ["H", "2i", 0.4204, 0.2031, 0.0084], ["H", "2i", 0.4453, 0.071, 0.6391], ["H", "2i", 0.4817, 0.7515, 0.4997], ["H", "2i", 0.4868, 0.9282, 0.8043], ["H", "2i", 0.4987, 0.3603, 0.4361], ["Cu", "2i", 0.2036, 0.3055, 0.5024], ["C", "2i", 0.0308, 0.1087, 0.6303], ["C", "2i", 0.0436, 0.9999, 0.6984], ["C", "2i", 0.0928, 0.3804, 0.8917], ["C", "2i", 0.1256, 0.8104, 0.4141], ["C", "2i", 0.1783, 0.2901, 0.9597], ["C", "2i", 0.1973, 0.4443, 0.8206], ["C", "2i", 0.2348, 0.9754, 0.7083], ["C", "2i", 0.3424, 0.8749, 0.7708], ["C", "2i", 0.3656, 0.264, 0.9612], ["C", "2i", 0.3862, 0.4198, 0.819], ["C", "2i", 0.4702, 0.3308, 0.8905], ["C", "2i", 0.4972, 0.485, 0.7379], ["O", "2i", 0.0665, 0.7069, 0.4694], ["O", "2i", 0.1072, 0.7702, 0.9743], ["O", "2i", 0.1365, 0.4314, 0.3916], ["O", "2i", 0.1471, 0.1441, 0.0975], ["O", "2i", 0.298, 0.8422, 0.3986], ["O", "2i", 0.3118, 0.4941, 0.2368], ["O", "2i", 0.3869, 0.5129, 0.6483], ["O", "2i", 0.4352, 0.2774, 0.4502]]}}, "values": {"formation_energy_eV_per_atom": -0.416, "energy_above_hull_meV_per_atom": 275, "cohesive_energy_eV_per_atom": 4.85, "band_gap_eV": 1.91, "gap_is_direct": false, "least_direct_gap_eV": 1.93, "density_g_per_cm3": 1.9, "volume_Å3_per_atom": 9.23, "magnetic_order": "antiferromagnetic", "kind_of_order_is_decided_in_this_method": false, "net_moment_μB_per_formula_unit": 0.0, "covalent_groups_of_non_metals_per_formula_unit": {"C7H4NO4": 1, "C5H5N2O2": 1, "H2O": 2}, "dimensions_of_bonding": 0, "is_polar": false, "nearest_neighbours_Å": {"H–O": 0.98, "N–H": 1.02, "H–C": 1.08, "N–O": 1.23, "C–O": 1.24, "N–C": 1.34, "N–N": 1.34, "C–C": 1.38, "Cu–O": 1.93}, "neighbours": {"N1": "2 O at 1.23 Å (124° apart) and 1 C at 1.46 Å", "N2": "1 N at 1.34 Å, 1 C at 1.34 Å (N–N–C 106°) and 1 Cu at 1.95 Å", "N3": "1 H at 1.02 Å, 1 N at 1.34 Å and 1 C at 1.35 Å (N–N–C 112°)", "H1, H2, H4, H6, H7, H8, H9 and H12": "1 C at 1.08 to 1.09 Å", "H3": "1 O at 0.98 Å, facing 1 O at 1.75 Å (O–H···O 175°)", "H5, H11 and H13": "1 O at 0.99 to 1.02 Å, facing 1 O at 1.54 to 1.73 Å (O–H···O 169 to 176°)", "H10": "1 N at 1.02 Å, facing 1 O at 1.78 Å (N–H···O 157°)", "Cu": "4 O (3 at 1.93 to 1.98 and 1 at 2.29 Å) and 1 N at 1.95 Å [CuO₄N square pyramid]", "C1, C5 and C7": "1 N at 1.34 to 1.46 Å and 2 C at 1.39 to 1.48 Å", "C2, C3, C6, C9 and C11": "1 H at 1.08 Å and 2 C at 1.38 to 1.40 Å (C–C–C 105 to 120°)", "C4 and C12": "2 O at 1.24 to 1.29 Å (123 to 125° apart) and 1 C at 1.47 to 1.50 Å", "C8": "3 H at 1.09 Å and 1 C at 1.48 Å", "C10": "3 C (2 at 1.40 and 1 at 1.50 Å)", "O1": "1 C at 1.29 Å and 1 Cu at 1.98 Å (C–O–Cu 115°)", "O2 and O4": "1 N at 1.23 Å", "O3 and O8": "2 H at 0.98 to 1.02 Å (108 to 109° apart) and 1 Cu at 1.93 to 1.95 Å", "O5 and O6": "1 C at 1.24 to 1.25 Å", "O7": "1 C at 1.27 Å and 1 Cu at 2.29 Å (C–O–Cu 116°)"}, "lowest_mixture_of_other_formulas": [{"formula": "NH4HCO3", "space_group": "Pccn", "share_of_atoms": 0.676, "formation_energy_eV_per_atom": -0.965, "structure_is_from": "the Materials Project"}, {"formula": "C", "share_of_atoms": 0.243}, {"formula": "C3H3O3N3", "space_group": "C2/c", "share_of_atoms": 0.054, "formation_energy_eV_per_atom": -0.711, "structure_is_from": "the Materials Project"}, {"formula": "Cu", "share_of_atoms": 0.027}], "energy_above_that_mixture_meV_per_atom": 275}, "measured": ["Measured at 298 K: a = 6.965 Å, b = 9.186 Å, c = 12.422 Å, α = 96.63°, β = 105.12° and γ = 103.98° (Hu et al., Acta Crystallographica E, 2009; COD 2220860). The relaxed volume is 6.6% smaller. In the measured cell, the relaxed fractional coordinates put every atom but H within 0.13 Å of its measured place, and every H within 0.31 Å. A measured place of H is often rough, above all where it was found with X-rays, which hardly see H and put it too near the atom that it is bonded to."], "notes_on_the_results": {"notes": ["DFT reaches this structure both by itself and after a learned potential has taken the relaxation's first steps. No distortion of lower symmetry was looked for, except any that an order of spins or orbitals brings, so the crystal may be unstable against one.", "The lowest orders that were compared lie within 1 meV per magnetic atom of each other, so in this method the crystal would order only below about 10 K, if at all, unless other pairs of spins couple more strongly.", "Its volume ends 7% smaller than in the measured structure from which it began. The calculation leaves out thermal and zero-point expansion.", "The strongest bonds, judged by their lengths, form separate CuC₁₂O₈N₃H₁₃ groups, and the shortest contact between those is H–O at 1.54 Å. Between atoms other than H it is O–O at 2.55 Å.", "The magnetic order is undecided, since the lowest states are too close to rank with confidence.", "The gap depends on the order: in r²SCAN+rVV10 and on the same k-points, another state, with a net moment of 1.0 μB per formula unit, has a gap that is 0.08 eV narrower.", "The band gap is indirect, from the zone-boundary point k = (0.5, 0, −0.5) to the zone-boundary point k = (0, 0.5, 0). The least direct gap lies at Γ. Here k is in the reciprocal axes of the conventional cell."]}, "run_times": {"relaxation_and_ground_state": ["The learned potential PET-MAD, first guess at the structure, which DFT may not use (74 atoms): 58 s on 4 vCPUs (AMD EPYC).", "r²SCAN+rVV10 single point, 24 runs: from 8 s (74 atoms, 12 k-points, spin-polarised, light settings) to 40 s (148 atoms, 6 k-points, spin-polarised, light settings) on 16 vCPUs, summing to 8.0 min.", "r²SCAN+rVV10 relaxation, 5 runs (74 atoms, spin-polarised): from 68 s (12 k-points, 12 steps) to 3.8 min (18 k-points, 15 steps) on 16 vCPUs (Intel Xeon), summing to 9.5 min.", "r²SCAN+rVV10 single point with band energies, 2 runs (74 atoms, 72 k-points, spin-polarised): 2.4 min (bands at 95 k-points) and 3.5 min (bands at 52 k-points) on 16 vCPUs.", "Together these used 6.3 vCPU-hours."]}}